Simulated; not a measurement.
{"formula": "MgH2", "space_group": "P4_2/mnm", "property": "relaxed structure and ground state", "method": {"name": "r²SCAN", "program": "VASP 6.6.1", "in_general": "The crystal is relaxed with density functional theory in VASP, a plane-wave PAW code, using r²SCAN, a meta-GGA functional, with spin. DFT starts from a learned potential's guess (PET-MAD or PET-OMat) where that lies near the starting structure, and from the starting structure too where the guess goes far. A few collinear magnetic orders are tried wherever a moment survives, and the relaxation keeps the starting symmetry unless such an order lowers it. All this is at 0 K, for perfectly ordered crystals, without zero-point energy, spin–orbit coupling, a Hubbard U or long-range dispersion forces. VASP gives the energies, forces and stresses, and our own optimiser moves the atoms and the cell, with the stress corrected for the finite cutoff."}, "values": {"volume_Å3_per_atom": 9.99, "density_g_per_cm3": 1.46, "formation_energy_eV_per_atom": -0.269, "cohesive_energy_eV_per_atom": 2.39, "band_gap_eV": 4.38, "least_direct_gap_eV": 5.26, "magnetic_order": "none"}, "structure": {"cell": {"a": 4.478, "c": 2.99}, "sites": [["Mg", "2a", 0, 0, 0], ["H", "4f", 0.3046, 0.3046, 0]], "relaxed_in": "r²SCAN", "starting_structure": "a measured one from the Crystallography Open Database", "before_relaxation": {"space_group": "P4_2/mnm", "cell": {"a": 4.517, "c": 3.021}, "sites": [["Mg", "2a", 0, 0, 0], ["H", "4f", 0.306, 0.306, 0]]}}, "measured": ["Measured at an unlisted temperature: a = 4.517 Å and c = 3.021 Å (Ellinger et al., Journal of the American Chemical Society 77, 2647, 1955; COD 4124639). The relaxed volume is 2.7% smaller. In the measured cell, the relaxed fractional coordinates put every atom within 0.01 Å of its measured place."], "notes_on_the_results": {"notes": ["Relaxed MgH₂: space group P4_2/mnm, 6 atoms in the primitive cell, 9.99 Å³ per atom, 1.46 g/cm³", "Neighbours: Mg has 6 H (2 at 1.93 and 4 at 1.94 Å) [MgH₆ octahedron, angles 79 to 101°]. H has 3 Mg (1 at 1.93 and 2 at 1.94 Å). The shortest Mg–Mg distance is 2.99 Å.", "Formation energy: −0.269 eV per atom, from hcp Mg (space group P6_3/mmc) and H₂ molecules.", "Cohesive energy: 2.39 eV per atom, from free atoms. The elements' own are Mg 1.71, H 2.33.", "Magnetism: no moments survive from a start with parallel spins.", "Band gap (r²SCAN): 4.38 eV, indirect, from a point near k = (0.15, 0.15, 0.04) to a point near k = (0.4, 0.4, 0.5). The least direct gap is 5.26 eV, at a point near k = (0.36, 0.36, 0.5). Here k is in the reciprocal axes of the conventional cell."]}, "run_times": {"this_calculation": ["VASP, r²SCAN single point, 2 runs (6 atoms): 19 s (320 k-points) and 22 s (72 k-points, spin-polarised, light settings) on 4 vCPUs (AMD EPYC).", "The learned potential PET-OMat, finite-difference Hessian to precondition DFT's relaxation (6 atoms): 10 s on 4 vCPUs (Intel Xeon).", "VASP, r²SCAN relaxation (6 atoms, 72 k-points, 3 steps): 38 s on 4 vCPUs (AMD EPYC).", "VASP, r²SCAN single point with band energies (6 atoms, 144 k-points, bands at 153 k-points): 52 s on 4 vCPUs (AMD EPYC).", "Together these used 9.4 vCPU-minutes."]}}